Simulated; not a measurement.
{"formula": "CrRhPt", "space_group": "I4mm", "property": "electric field gradients and quadrupole couplings", "method": {"name": "r²SCAN", "program": "dft", "known_error": "These runs use the DFT code's usual PAW data, as the ground state did."}, "notes": ["The gradients are for atoms at rest. Vzz is the tensor's principal value of largest size. A coupling is the size of eQVzz/h, for the isotope's tabulated quadrupole moment Q (Stone, IAEA, INDC(NDS)-0833, 2021).", "Spin–orbit coupling is left out, which can move the gradients at and beside Pt. In our tests it moved some heavy elements' by next to nothing, and Bi's in Bi₂Se₃ by over half.", "We haven't compared a gradient at Pt with measurement, so the known error doesn't cover it.", "The gradients are those of the magnetic state, whose order, uneven filling of the orbitals or slight distortion can give a site a gradient or an asymmetry that the structure's symmetry forbids. Where it makes a site's atoms differ, the largest is given. An NQR line leaves out the hyperfine field of that order, which would split it.", "The remaining notes are on the crystal's structure and ground state.", "r²SCAN puts the magnetic metals Cr, Fe and Co too low in energy beside many of their compounds, so one that has been made can seem unstable, most of all where that element is among its competing phases.", "r²SCAN can give a metal moments that are too large, or that the real one lacks, and can choose the wrong order.", "r²SCAN's large moments on Cr made several metals' volumes over 5% too large in our tests."], "caution": "Some of these results are doubtful; see the notes after them.", "structure": {"cell": {"a": 2.712, "c": 11.404}, "sites": [["Cr", "2a", 0, 0, 0], ["Rh", "2a", 0, 0, 0.3445], ["Pt", "2a", 0, 0, 0.664]], "relaxed_in": "r²SCAN", "starting_structure": "a calculated one from the Alexandria database"}, "values": {"sites": {"Cr": {"Vzz_1e21_V_per_m2": -0.88, "asymmetry": 0.3, "isotope": "53Cr", "quadrupole_coupling_size_MHz": 3.2, "highest_NQR_line_MHz": 1.62}, "Rh": {"Vzz_1e21_V_per_m2": 2.14, "asymmetry": 0.22}, "Pt": {"Vzz_1e21_V_per_m2": 9.38, "asymmetry": 0.16, "Vzz_axis": "along c"}}}, "ground_state": {"method": "r²SCAN", "program": "dft", "energy_above_hull_meV_per_atom": 33, "magnetic_order": "antiferromagnetic"}, "notes_on_the_results": {"notes": ["By Löwdin's projections in the DFT code, Pt's d orbitals hold 8.93 electrons, and dxy + dx²−y² − (dxz + dyz)/2 − dz² is −0.04, with z along the axis of Vzz. These counts move charge from anions to cations, so they compare only between sites with like neighbours, and to about 0.03 electron. A positive imbalance makes Vzz more positive, but uneven p orbitals, which aren't counted, often outweigh it.", "The gradient at Pt is what is left of large parts that cancel.", "At Cr and Rh, a coarser mesh of k-points may change the gradient by up to a quarter, or by 0.04 × 10²¹ V/m² where it is small.", "The remaining notes are on the crystal's structure and ground state.", "Another structure of this formula, one from our own calculations in space group Cmcm, lies 14 meV per atom below the crystal."]}, "run_times": {"this_property": ["r²SCAN single point with electric field gradients, 3 runs (6 atoms, 4,500 k-points, spin-polarised): 54 s to 2.1 min each on 16 vCPUs (Intel Xeon), summing to 4.5 min.", "r²SCAN search for the lowest filling of the orbitals with electric field gradients (6 atoms, 4,500 k-points, spin-polarised): 2.7 min on 16 vCPUs (Intel Xeon).", "r²SCAN single point with electric field gradients on a coarser k-mesh as a check, 3 runs (6 atoms, 2,112 k-points, spin-polarised): 93 s to 2.1 min each on 4 vCPUs (Intel Xeon), summing to 5.2 min.", "r²SCAN search for the lowest filling of the orbitals with electric field gradients on a coarser k-mesh as a check (6 atoms, 2,112 k-points, spin-polarised): 4.8 min on 4 vCPUs (Intel Xeon).", "r²SCAN single point (6 atoms, 972 k-points, spin-polarised): 1.8 min on 4 vCPUs (Intel Xeon).", "Together these used 2.7 vCPU-hours."]}}